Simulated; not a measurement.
{"formula": "LaAlO3", "space_group": "R-3c", "property": "the elastic constants, and the bulk, shear and Young's moduli", "method": {"name": "small strains, starting from the crystal as relaxed in PBE", "program": "our DFT code", "run_in": "PBE", "as_run": ["Our DFT code strained the relaxed crystal, in PBE."], "in_general": "The cell is strained slightly along each independent direction, its atoms are relaxed, and the elastic constants are read from the stresses, in the ground state's own method and magnetic order. The moduli are Hill's means for a dense polycrystal at 0 K. They say how a perfect crystal gives at first, and nothing of when it yields or breaks. Our DFT code, VASP or ABINIT gives the forces and stresses, and our own scripts fit the constants to them. Outside our DFT code they also relax the atoms, and they correct VASP's stress for its cutoff."}, "notes": ["Our DFT code strained the relaxed crystal, in PBE."], "structure": {"cell": {"a": 5.413, "c": 13.194}, "sites": [["La", "6a", 0, 0, 0.25], ["Al", "6b", 0, 0, 0], ["O", "18e", 0.4612, 0, 0.25]], "relaxed_in": "PBE", "starting_structure": "a measured one from the Crystallography Open Database"}, "values": {"bulk_modulus_in_GPa": 180, "shear_modulus_in_GPa": 96, "Young's_modulus_in_GPa": 244}, "notes_on_the_results": {"notes": ["Elastic constants in GPa (atoms relaxed under strains of about 1%, x along a and y in the plane of a and b): C₁₁ = 319, C₁₂ = 129, C₁₃ = 93.4, C₃₃ = 355, C₄₄ = 107, C₁₄ = 48.1.", "A polycrystal, by Hill's mean: bulk modulus 180 GPa, shear modulus 95.7 GPa, Young's modulus 244 GPa, Poisson's ratio 0.27."]}, "run_times": {"this_calculation": ["Our DFT code, PBE relaxation in a fixed cell for the elastic constants, 5 runs (10 atoms, 196 k-points): from 3 s (1 step) to 16 s (8 steps) on 4 vCPUs (AMD EPYC), summing to 61 s."]}}